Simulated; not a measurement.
{"formula": "ErRhSi", "space_group": "Pnma", "property": "electric field gradients and quadrupole couplings", "method": {"name": "r²SCAN", "program": "our DFT code", "known_error": "In our tests on 74 crystals, 83 quadrupole couplings of various elements lay typically 10% from the measured ones, and within 25% four times in five, though small ones can be far off."}, "notes": ["The gradients are for atoms at rest. Vzz is the tensor's principal value of largest size.", "In our tests on five metals of lanthanides with 4f in the core, each relaxed in both codes, our DFT code's and VASP's gradients at atoms other than the lanthanide and Pt differed by up to a quarter, and small ones and their asymmetries by more.", "The remaining notes are on the crystal's structure and ground state.", "Er is calculated as trivalent, with its 4f electrons held in the core, so their moment and levels are left out. Its PAW file is pslibrary's, regenerated with an added f projector that was set by agreement with VASP."], "caution": "Some of these results are doubtful; see the notes after them.", "structure": {"cell": {"a": 6.812, "b": 4.203, "c": 7.331}, "sites": [["Er", "4c", 0.0002, 0.25, 0.1911], ["Rh", "4c", 0.3468, 0.25, 0.9323], ["Si", "4c", 0.2049, 0.25, 0.6052]], "relaxed_in": "r²SCAN", "starting_structure": "a calculated one from the Materials Project"}, "values": {"sites": {"Er": {"Vzz_1e21_V_per_m2": null}, "Rh": {"Vzz_1e21_V_per_m2": 5.08, "asymmetry": 0.46, "Vzz_axis": "towards a neighbouring Si"}, "Si": {"Vzz_1e21_V_per_m2": 1.66, "asymmetry": 0.12}}}, "ground_state": {"method": "r²SCAN", "program": "our DFT code", "energy_above_hull_meV_per_atom": 0, "magnetic_order_without_4f_moments": "none"}, "notes_on_the_results": {"notes": ["In 10²¹ V/m², Vzz comes out as +6.52 (asymmetry 0.80) at Er. That isn't given as a value, since the 4f electrons are frozen as a round shell, which leaves out their own gradient.", "By Löwdin's projections, Rh's d orbitals hold 8.35 electrons, and dxy + dx²−y² − (dxz + dyz)/2 − dz² is +0.08, with z along the axis of Vzz. These counts move charge from anions to cations, so they compare only between sites with like neighbours, and to about 0.03 electron. A positive imbalance makes Vzz more positive, but uneven p orbitals, which aren't counted, often outweigh it.", "At Si, a coarser mesh of k-points may change the gradient by up to a quarter, or by 0.04 × 10²¹ V/m² where it is small.", "Where the asymmetry is near 1, Vzz's sign and axis say little."]}, "run_times": {"this_property": ["Our DFT code, r²SCAN single point with electric field gradients, 2 runs (12 atoms): 8 s (450 k-points) and 15 s (924 k-points) on 16 vCPUs (AMD EPYC).", "Our DFT code, r²SCAN single point (12 atoms, 450 k-points): 12 s on 16 vCPUs (AMD EPYC).", "Together these used 9.3 vCPU-minutes."]}}